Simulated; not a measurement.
{"formula": "Ag2Au4In3", "space_group": "C2/m", "property": "plasma frequency and Fermi velocity", "method": {"name": "r²SCAN", "program": "The DFT code and BoltzTraP2 26.3.1", "known_error": "In our tests on 28 metals, its plasma frequencies missed the measured ones by 13% in the median and were mostly too high, most of all in the magnets Fe and FeSn, at 1.7 and 2.6 times the measured."}, "notes": ["BoltzTraP2 interpolated the bands from 7038 irreducible k-points. The sums over the Fermi surface are at 300 K, without spin–orbit coupling. The plasma frequency is Drude's, unscreened. All electrons are taken to have one mean free path λ, which isn't calculated. Correlations that make electrons heavier are left out."], "values": {"plasma_frequency_eV": 6.4, "rms_fermi_velocity_1e5_m_per_s": 10.8, "resistivity_times_mean_free_path_1e-16_ohm_m2": 13.7, "lowest_plasma_frequency_eV": 5.97, "highest_plasma_frequency_eV": 7.14, "resistivity_times_mean_free_path_along_best_axis_1e-16_ohm_m2": 11.2, "resistivity_times_mean_free_path_along_worst_axis_1e-16_ohm_m2": 15.7}, "structure": {"cell": {"a": 9.307, "b": 3.732, "c": 10.465, "beta": 97.85}, "sites": [["Ag", "4i", 0.3585, 0, 0.7823], ["Au", "4i", 0.1294, 0, 0.4356], ["Au", "4i", 0.3166, 0, 0.0947], ["In", "2a", 0, 0, 0], ["In", "4i", 0.3979, 0, 0.3535]], "relaxed_in": "r²SCAN", "starting_structure": "a calculated one from the Alexandria database"}, "ground_state": {"method": "r²SCAN", "program": "dft", "energy_above_hull_meV_per_atom": 55, "magnetic_order": "none"}, "notes_on_the_results": {"notes": ["The plasma frequency is 7.14 eV at 5° from the normal to the bc plane, 6.00 along b and 5.97 at 5° from c, with a root mean square of 6.40. On their own k-mesh, these sums have 0.27 states per eV and atom at the Fermi level.", "The resistivity times λ is 11.2 × 10⁻¹⁶ Ω m² normal to the bc plane, 15.1 along b and 15.7 along c, with a harmonic mean of 13.7."]}, "run_times": {"this_property": ["r²SCAN single point with band energies, 17 runs (9 atoms, 288 k-points): from 11 s (bands at 128 k-points) to 29 s (bands at 1,005 k-points) on 16 vCPUs (AMD EPYC), summing to 6.4 min.", "BoltzTraP2, band interpolation and Boltzmann transport, 4 runs (9 atoms, 6 bands): from 11 s (128 irreducible k-points) to 35 s (2,452 irreducible k-points) on 4 vCPUs (Intel Xeon), summing to 71 s.", "BoltzTraP2, band interpolation and Boltzmann transport (9 atoms, 6 bands, 7,038 irreducible k-points): 2.2 min on 32 vCPUs (AMD EPYC).", "Together these used 3.0 vCPU-hours."]}}